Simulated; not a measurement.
{"formula": "Bi2Se3", "space_group": "C2/m", "property": "point defect", "of": {"defect": "Bi on Se's site", "site": ["Se", "4i", 0.4323, 0, 0.1439]}, "method": {"name": "HSE06 supercell at one k-point, with the atoms held where r²SCAN+rVV10 left them after a search in PBEsol, and corrected for its size", "program": "VASP 6.6.1, with our DFT code for the band gap and the permittivities, and pydefect 0.10.1 for the correction", "known_error": "This sort of defect wasn't checked systematically, but donors' levels deeper than 0.1 eV were 0.3 eV from measured ones on average, and anion vacancies' 0.5 eV."}, "notes": ["Charges from +1 to −1 were calculated, in a supercell of 50 atoms whose images lie 9.6 Å apart. There, at one mean-value k-point, away from Γ, VASP relaxed nine defect structures with PBEsol, and then, with r²SCAN+rVV10, the best at each charge that the defect held. A relaxation stops, often at its first step in the second functional, once it is predicted to gain under 4 meV more in the first or 8 meV in the second, and that gain is counted. One that runs out of steps may have up to 50 meV left. The size correction (after Kumagai and Oba) uses a static permittivity of 14 to 81 by axis. Of three sites it is on the one that is lowest at a charge of −1, by 0.28 and 0.84 eV in PBEsol. Its other charges were started only there, and on another site its levels may differ.", "Only the nearest neighbours are listed, so longer bonds may be left out.", "A shallow level's depth isn't the hybrid's own, since the model takes its mass and permittivity from the study in r²SCAN.", "The remaining notes are on the crystal's structure and ground state.", "The ground state's two gaps alone don't show whether spin–orbit coupling has inverted the bands.", "Without spin–orbit coupling, the gap in r²SCAN+rVV10 of a compound of Pb, Bi or Po can be far wider than the real one, as it is in PbTe and Bi₂Te₃.", "With spin–orbit coupling a gap in r²SCAN+rVV10 is usually too narrow, unless the bands are inverted, so it needn't be nearer the real one than the gap without."], "structure": {"cell": {"a": 14.923, "b": 4.044, "c": 9.557, "beta": 93.8}, "sites": [["Bi", "4i", 0.0217, 0, 0.2916], ["Bi", "4i", 0.2331, 0, 0.6989], ["Se", "4i", 0.1705, 0, 0.1391], ["Se", "4i", 0.3597, 0, 0.5049], ["Se", "4i", 0.4323, 0, 0.1439]], "relaxed_in": "r²SCAN+rVV10", "starting_structure": "a calculated one from the Materials Cloud three-dimensional crystals database, as copied in the data set Massive Atomic Diversity"}, "values": {"host_band_gap_eV": 0.84, "stable_charges": [1, 0], "transition_levels": [{"charges": "+1/0", "above_valence_band_eV": 0.84, "below_conduction_band_eV": 0.0, "kind": "shallow donor"}]}, "ground_state": {"method": "r²SCAN+rVV10", "program": "our DFT code", "energy_above_hull_meV_per_atom": 62, "magnetic_order": "none"}, "notes_on_the_results": {"notes": ["VASP then ran HSE06 on three of the defect's structures and on the perfect cell, with the atoms held. Those are the states that were stable in r²SCAN or might become so, and the hybrid hasn't tested any other charge. The valence-band top is the perfect cell's highest level, moved by r²SCAN's step from its k-point to the true top, and the gap of 0.8 eV is HSE06's by our DFT code. These values leave out spin–orbit coupling, which narrows the ground state's gap by 0.23 eV.", "As the Fermi level rises through the gap, the defect's charge goes from +1 to 0. (+1/0) is shallow: no deeper state of its electron was found, and a hydrogen-like model with a calculated band mass of 0.2 free-electron masses binds it by under 0.01 eV. No negative state was found to be stable in the gap (though the crossing (+1/−1) lies only 0.11 eV inside the conduction band).", "Counting from the valence-band top, the study from r²SCAN+rVV10's energies, in the same gap, has (+1/0) shallow, under 0.01 eV from the conduction-band bottom by a hydrogen-like model.", "At a charge of +1, it has 1 Se at 2.72 Å and 2 Bi at 3.08 Å, where Se had 2 Bi at 2.76 Å, and lies 0.6 Å off the site.", "The remaining notes are on the crystal's structure and ground state.", "The crystal lies 62 meV per atom above another structure of this formula, a measured one (COD 9011965) in space group R-3m."]}, "run_times": {"this_property": ["Our DFT code, r²SCAN single point, 2 runs (10 atoms): 9 s (40 k-points) and 14 s (144 k-points) on 4 vCPUs (AMD EPYC).", "Our DFT code, r²SCAN single point with band energies (10 atoms, 96 k-points, bands at 140 k-points): 14 s on 16 vCPUs (AMD EPYC).", "Our DFT code, r²SCAN single point with band energies, 5 runs (10 atoms): from 15 s (81 k-points, bands at 4 k-points) to 21 s (96 k-points, bands at 39 k-points) on 4 vCPUs (AMD EPYC), summing to 87 s.", "Our DFT code, HSE06 single point with band energies (10 atoms, 60 k-points, bands at 6 k-points): 3.0 min on 16 vCPUs (AMD EPYC).", "Our DFT code, r²SCAN DFPT Γ-point phonons, permittivity and Born charges with their ground state (10 atoms, 144 k-points, further k-points of its own for the field's response): 2.1 min on 16 vCPUs (AMD EPYC).", "pydefect, finite-size charge corrections, 10 runs: 2 to 4 s each on 4 vCPUs, summing to 27 s.", "Its runs, timed or not, include those on the perfect crystal, and the semilocal search for the defect's structures."]}}